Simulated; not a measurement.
{"formula": "CaNi4Ga6", "space_group": "P-6m2", "property": "relaxed structure and formation energy", "method": {"name": "r²SCAN", "program": "dft", "known_error": "On alloys and other crystals with few anions or none in our tests, it missed measured formation enthalpies by 0.05 eV per atom and volumes by 1.5% on average. Its competing phases and elements may have used any of our builds. Put on one zero, their energies agreed within 0.13 meV per atom in nine of ten, but about one magnetic run in fifty ended in another state."}, "notes": ["A learned potential took the relaxation's first steps, and DFT finished it. No distortion of lower symmetry was looked for, except any that an order of spins or orbitals brings, so the crystal may be unstable against one.", "The hull is built from a list of measured and predicted phases of these elements, in the same method. Most of those were relaxed by a learned potential and then loosely by DFT, which in a few left the potential's cell as it was.", "In our tests the cohesive energies of 22 transition metals missed by 0.4 eV per atom on average, and a compound carries its elements' errors in proportion.", "The states at the Fermi level are averaged over about 0.1 eV.", "A label such as Ni1 counts that element's sites, in the structure's order.", "The formation energy is relative to fcc Ca, ferromagnetic fcc Ni and α-Ga.", "Our list of phases has no other structure of this formula, so none was compared."], "values": {"formation_energy_eV_per_atom": -0.404, "energy_above_hull_meV_per_atom": 70, "cohesive_energy_eV_per_atom": 3.83, "band_gap_eV": 0.0, "states_at_fermi_level_per_eV_per_atom": 0.34, "unenhanced_sommerfeld_coefficient_mJ_per_K2_per_mol_of_atoms": 0.79, "density_g_per_cm3": 7.14, "volume_Å3_per_atom": 14.66, "magnetic_order": "none", "dimensions_of_bonding": 3, "is_polar": false, "nearest_neighbours_Å": {"Ni–Ga": 2.4, "Ca–Ga": 3.07}, "neighbours": {"Ca": "12 Ga (6 at 3.07 and 6 at 3.47 Å) and 6 Ni at 3.20 Å", "Ni1": "9 Ga (3 at 2.40 and 6 at 2.54 Å) [tricapped trigonal prism]", "Ni2": "6 Ga (2 at 2.45 and 4 at 2.48 Å), 2 Ni at 2.50 Å and 2 Ca at 3.20 Å", "Ga1": "5 Ni (1 at 2.40 and 4 at 2.48 Å), 6 Ga (2 at 2.74 and 4 at 2.89 Å) and 2 Ca at 3.47 Å", "Ga2": "4 Ni (2 at 2.45 and 2 at 2.54 Å), 6 Ga (2 at 2.79 and 4 at 2.89 Å) and 2 Ca at 3.07 Å"}, "shortest_distances_of_other_pairs_Å": {"Ca–Ca": 3.92}, "lowest_mixture_of_other_formulas": [{"formula": "CaNi2Ga3", "space_group": "Cmcm", "share_of_atoms": 0.545, "formation_energy_eV_per_atom": -0.514, "structure_is_from": "the Materials Project"}, {"formula": "Ni2Ga3", "space_group": "P-3m1", "share_of_atoms": 0.455, "formation_energy_eV_per_atom": -0.426, "structure_is_from": "the Materials Project"}], "energy_above_that_mixture_meV_per_atom": 70}, "structure": {"cell": {"a": 6.891, "c": 3.92}, "sites": [["Ca", "1a", 0, 0, 0], ["Ni", "1c", "1/3", "2/3", 0], ["Ni", "3k", 0.7878, 0.2122, 0.5], ["Ga", "3j", 0.5342, 0.4658, 0], ["Ga", "3k", 0.1982, 0.8018, 0.5]], "relaxed_in": "r²SCAN", "before_relaxation": {"source": "a calculated one from the Alexandria database", "space_group": "P-6m2", "cell": {"a": 6.985, "c": 3.965}, "sites": [["Ca", "1a", 0, 0, 0], ["Ni", "1c", "1/3", "2/3", 0], ["Ni", "3k", 0.7888, 0.2112, 0.5], ["Ga", "3j", 0.5343, 0.4657, 0], ["Ga", "3k", 0.1972, 0.8028, 0.5]]}}, "notes_on_the_results": {"notes": ["The relaxed crystal is itself among the listed phases, one from Alexandria.", "No lower state came from starting with parallel or opposed spins."]}, "run_times": {"relaxation_and_ground_state": ["The learned potential PET-OMat, first guess at the structure, which DFT may not use (11 atoms): 10 s on 4 vCPUs (AMD EPYC).", "r²SCAN single point, 10 runs (11 atoms): from 12 s (225 k-points, light settings) to 30 s (225 k-points, spin-polarised, light settings) on 4 vCPUs (AMD EPYC), summing to 3.1 min.", "r²SCAN single point, 4 runs (22 atoms, spin-polarised, light settings): from 15 s (5×5×5 k-mesh) to 56 s (180 k-points) on 16 vCPUs (AMD EPYC), summing to 2.3 min.", "r²SCAN relaxation (11 atoms, 270 k-points, 6 steps): 34 s on 4 vCPUs (AMD EPYC).", "r²SCAN relaxation (11 atoms, 637 k-points, 4 steps): 13 s on 16 vCPUs (AMD EPYC).", "r²SCAN single point with band energies (11 atoms, 360 k-points, bands at 144 k-points): 18 s on 16 vCPUs (Intel Xeon).", "Together these used 61 vCPU-minutes."]}}